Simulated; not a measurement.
{"formula": "Sr2Au2Bi", "space_group": "Cmmm", "property": "surface energy and work function", "of": {"face": "(0 1 0)", "termination": "half a plane of Bi, with Sr at 1.95 Å beneath it as cut"}, "method": {"name": "r²SCAN+rVV10 on a slab", "program": "dft", "known_error": "In our r²SCAN tests, work functions were 0.2 eV too low on average and up to 0.7 (37 faces of 16 crystals), and five elements' mean surface energies within 21% of measurement; compounds' are untested."}, "notes": ["The surface stress is rough: in our test on one face of a metal, it went from 0.8 to 1.9 N/m with the mesh and the thickness.", "The cut leaves half of one plane on each side, and a face that ends in a whole plane can have very different values.", "The cut breaks 22.0 Sr–Bi (3.61 Å), 5.5 Au–Bi (3.09 Å) and 5.5 Sr–Sr (3.90 Å) bonds per nm², for the two new faces together.", "The slab is bare and stoichiometric. A learned potential (PET-OMat) chose its cut and starting positions, from which r²SCAN+rVV10 relaxed it. A reconstruction may have been missed, and no other thickness was tried.", "The values leave out spin–orbit coupling."], "structure": {"cell": {"a": 4.697, "b": 15.349, "c": 3.868}, "sites": [["Sr", "4i", 0, 0.127, 0], ["Au", "4j", 0, 0.2985, 0.5], ["Bi", "2c", 0.5, 0, 0.5]], "relaxed_in": "r²SCAN+rVV10", "starting_structure": "a calculated one from the Open Quantum Materials Database", "slab": {"atoms": 20, "thickness_A": 15.3, "surface_cell": {"a": 3.87, "b": 9.39, "gamma": 90.0}}}, "values": {"surface_energy_J_per_m2": 0.8, "work_function_eV": 4.19, "tensile_surface_stress_averaged_over_directions_N_per_m": 0.6, "outer_atoms_move_out_from_slab_middle_A": {"Bi": -0.15}}, "ground_state": {"method": "r²SCAN+rVV10", "program": "dft", "energy_above_hull_meV_per_atom": 11, "magnetic_order": "none"}, "notes_on_the_results": {"notes": ["Another cut of this face gives 0.9 J/m², as the mean of its two sides."]}, "run_times": {"this_property": ["The learned potential PET-OMat, first guess at the structure, which DFT may not use (5 atoms): 7 s on 4 vCPUs (AMD EPYC).", "The learned potential PET-OMat, screening and relaxations of candidate slabs, 3 runs (at most 112 atoms): from 23 s (1 face) to 1.9 min (12 faces) on 16 vCPUs, summing to 2.8 min.", "r²SCAN+rVV10 relaxation in a fixed cell, 4 runs (cell with vacuum): from 23 s (15 atoms, 50 k-points, 5 steps) to 82 s (30 atoms, 32 k-points, 6 steps) on 16 vCPUs (AMD EPYC), summing to 2.9 min.", "r²SCAN+rVV10 single point, 8 runs: from 7 s (5 atoms, 1,470 k-points) to 86 s (30 atoms, 60 k-points, cell with vacuum) on 16 vCPUs (AMD EPYC), summing to 3.9 min.", "Together these used 2.5 vCPU-hours.", "These runs were for 4 cuts of its faces together."]}}